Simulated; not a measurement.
{"formula": "Sc2ZrP2", "space_group": "P4/mbm", "property": "electric field gradients and quadrupole couplings", "method": {"name": "r²SCAN", "program": "dft", "known_error": "In our tests on 74 crystals, none a known magnet or with a U, 83 quadrupole couplings lay typically 10% from the measured ones, but small ones can be far off, and in four salts with nearly degenerate d orbitals Fe's Mössbauer splittings were mostly 1.6 to 3 times too large."}, "notes": ["The gradients are for atoms at rest. Vzz is the tensor's principal value of largest size. A coupling is the size of eQVzz/h, for the isotope's tabulated quadrupole moment Q (Stone, IAEA, INDC(NDS)-0833, 2021).", "The gradients are those of the magnetic state, whose order, uneven filling of the orbitals or slight distortion can give a site a gradient or an asymmetry that the structure's symmetry forbids. Where it makes a site's atoms differ, the largest is given. An NQR line leaves out the hyperfine field of that order, which would split it."], "caution": "Some of these results are doubtful; see the notes after them.", "values": {"sites": {"Sc": {"Vzz_1e21_V_per_m2": 0.73, "asymmetry": 0.85, "Vzz_axis": "along c", "isotope": "45Sc", "quadrupole_coupling_size_MHz": 3.88, "highest_NQR_line_MHz": 0.766}, "Zr": {"Vzz_1e21_V_per_m2": -2.64, "asymmetry": 0.0, "isotope": "91Zr", "quadrupole_coupling_size_MHz": 11.2, "highest_NQR_line_MHz": 3.37}, "P": {"Vzz_1e21_V_per_m2": 2.15, "asymmetry": 0.61}}}, "structure": {"cell": {"a": 7.064, "c": 3.642}, "sites": [["Sc", "4g", 0.1553, 0.6553, 0], ["Zr", "2b", 0, 0, 0.5], ["P", "4h", 0.3505, 0.8505, 0.5]], "relaxed_in": "r²SCAN", "starting_structure": "a calculated one from the Alexandria database"}, "ground_state": {"method": "r²SCAN", "program": "dft", "energy_above_hull_meV_per_atom": 81, "magnetic_order": "antiferromagnetic", "kind_of_order_is_decided_in_this_method": false}, "notes_on_the_results": {"notes": ["At Zr and P, a coarser mesh of k-points may change the gradient by up to a quarter, or by 0.04 × 10²¹ V/m² where it is small.", "Where the asymmetry is near 1, Vzz's sign and axis say little.", "The remaining notes are on the crystal's structure and ground state.", "The magnetic order is undecided, since the lowest states are too close to rank with confidence. Only some starts reach its moments, and DFT often gives such a metal moments that the real one lacks, so this one's may not be real."]}, "run_times": {"this_property": ["r²SCAN single point with electric field gradients, 2 runs (10 atoms, spin-polarised): 57 s (1,078 k-points) and 81 s (2,156 k-points) on 16 vCPUs (AMD EPYC)."]}}